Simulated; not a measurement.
{"formula": "FeCu4Al5", "space_group": "P4/mmm", "property": "magnetic ground state among collinear orders", "method": {"name": "r²SCAN", "program": "dft", "known_error": "On metals of V to Ni other than oxides and halides in our tests, it told rightly whether a magnet has a net moment or is an antiferromagnet in 82 of 96, made strong magnets' net moments 14% too large on average, and gave moments to 13 of 22 that have no magnetic order. Its competing phases and elements may have used any of our builds. Put on one zero, their energies agreed within 0.13 meV per atom in nine of ten, but about one magnetic run in fifty ended in another state."}, "notes": ["The moments are spins alone, and a site's is that within a sphere whose radius is about 0.4 of its atom's shortest bond.", "r²SCAN puts the magnetic metals Cr, Fe and Co too low in energy beside many of their compounds, so one that has been made can seem unstable, most of all where that element is among its competing phases.", "Plain r²SCAN's moments in the antiferromagnetic metals that we tested were about right where the measured ones are large, but 1 to 2 μB too high where those are about 2 μB or less. Plain r²SCAN also gives moments, small or large, to many metals that have no magnetic order."], "caution": "Some of these results are doubtful; see the notes after them.", "values": {"magnetic_order": "antiferromagnetic", "kind_of_order_is_decided_in_this_method": true, "net_moment_μB_per_formula_unit": 0.0, "site_moments_μB": {"Fe": [1.0, -1.0]}, "list_of_orders": [{"order": "the ground state's order (spins opposed in all of the Fe–Fe pairs at 2.95 Å and all at 14.42 Å)", "energy_meV_per_magnetic_atom": -24}, {"order": "spins opposed in all of the Fe–Fe pairs at 2.95 Å and half at 14.42 Å", "energy_meV_per_magnetic_atom": -23}, {"order": "spins opposed in all of the Fe–Fe pairs at 2.95 Å and none at 14.42 Å", "energy_meV_per_magnetic_atom": -19.8}, {"order": "no moments", "energy_meV_per_magnetic_atom": 0}]}, "structure": {"cell": {"a": 2.94, "c": 14.63}, "sites": [["Fe", "1a", 0, 0, 0], ["Cu", "2g", 0, 0, 0.1954], ["Cu", "2g", 0, 0, 0.4002], ["Al", "1d", 0.5, 0.5, 0.5], ["Al", "2h", 0.5, 0.5, 0.0905], ["Al", "2h", 0.5, 0.5, 0.2964]], "relaxed_in": "r²SCAN", "starting_structure": "a calculated one from the Alexandria database"}, "ground_state": {"method": "r²SCAN", "program": "dft", "energy_above_hull_meV_per_atom": 35}, "notes_on_the_results": {"notes": ["By their coarse meshes of k-points, the list's energies can be several meV off.", "Spins are opposed in all of the Fe–Fe pairs at 2.94 Å and in none at 4.16 Å. The spins form alternating (111) layers, 2.1 Å apart.", "This is the lowest state found from 15 collinear starts. The list's distances and energies, per Fe, are from rougher runs with fewer k-points, on the structure relaxed from parallel spins. With the two compared states relaxed and with the full k-points, this state lies 33 meV per Fe below the state without moments."]}}